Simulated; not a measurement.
{"formula": "Ca5La", "space_group": "P4/mmm", "property": "electric field gradients and quadrupole couplings", "method": {"name": "r²SCAN", "program": "dft", "known_error": "In our tests on 74 crystals, none a known magnet or with a U, 83 quadrupole couplings lay typically 10% from the measured ones, but small ones can be far off, and in four salts with nearly degenerate d orbitals Fe's Mössbauer splittings were mostly 1.6 to 3 times too large."}, "notes": ["The gradients are for atoms at rest. Vzz is the tensor's principal value of largest size. A coupling is the size of eQVzz/h, for the isotope's tabulated quadrupole moment Q (Stone, IAEA, INDC(NDS)-0833, 2021). A site's number counts its element's sites in the structure's order.", "The gradients are those of the magnetic state, whose order, uneven filling of the orbitals or slight distortion can give a site a gradient or an asymmetry that the structure's symmetry forbids. Where it makes a site's atoms differ, the largest is given. An NQR line leaves out the hyperfine field of that order, which would split it.", "The remaining notes are on the crystal's structure and ground state.", "r²SCAN can give a metal moments that are too large, or that the real one lacks, and can choose the wrong order."], "caution": "Some of these results are doubtful; see the notes after them.", "structure": {"cell": {"a": 3.956, "c": 16.32}, "sites": [["Ca", "1a", 0, 0, 0], ["Ca", "2g", 0, 0, 0.3377], ["Ca", "2h", 0.5, 0.5, 0.1694], ["La", "1d", 0.5, 0.5, 0.5]], "relaxed_in": "r²SCAN", "starting_structure": "a calculated one from the Alexandria database"}, "values": {"sites": {"Ca1": {"Vzz_1e21_V_per_m2": -0.2, "asymmetry": 0.0, "isotope": "43Ca", "quadrupole_coupling_size_MHz": 0.193, "highest_NQR_line_MHz": 0.041}, "Ca2": {"Vzz_1e21_V_per_m2": 0.24, "asymmetry": 0.0, "isotope": "43Ca", "quadrupole_coupling_size_MHz": 0.24, "highest_NQR_line_MHz": 0.051}, "Ca3": {"Vzz_1e21_V_per_m2": 0.05, "asymmetry": 0.0, "isotope": "43Ca", "quadrupole_coupling_size_MHz": 0.054, "highest_NQR_line_MHz": 0.012}, "La": {"Vzz_1e21_V_per_m2": 1.36, "asymmetry": 0.0, "Vzz_axis": "along c", "isotope": "139La", "quadrupole_coupling_size_MHz": 6.77, "highest_NQR_line_MHz": 1.45}}}, "ground_state": {"method": "r²SCAN", "program": "dft", "energy_above_hull_meV_per_atom": 34, "magnetic_order": "ferromagnetic"}, "notes_on_the_results": {"notes": ["At Ca1, Ca2 and Ca3, a coarser mesh of k-points may change the gradient by up to a quarter, or by 0.04 × 10²¹ V/m² where it is small.", "The remaining notes are on the crystal's structure and ground state.", "Another structure of this formula, one from Alexandria in space group P-6m2, lies 29 meV per atom below the crystal."]}, "run_times": {"this_property": ["r²SCAN single point with electric field gradients, 2 runs (6 atoms, spin-polarised): 29 s (1,536 k-points) and 34 s (768 k-points) on 16 vCPUs."]}}